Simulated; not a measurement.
{"material": "amorphous SiO₂/largely crystalline HfO₂ with an oxide layer of 75% Tb and 25% Sc", "family": "dipole layers between amorphous silica and largely crystalline hafnia", "design": {"dopant": "Sc", "codopant": "Tb", "share": 75}, "added_cations_1e14_per_cm2": {"Sc": 1.81, "Tb": 5.44}, "method": "Learned potentials made this structure. NEP89 quenched the two films, and PET-MAD relaxed them, and then, with every mass set to 25 u, melted the middle of the stack at 5000 K, held it at 3200 K for 4.5 ps, cooled it to 1400 K in 9 ps and then to 100 K, and relaxed it. r²SCAN in our DFT code at 500 eV (PAW, Γ point, dipole correction) then relaxed it for up to 12 steps, towards 0.12 eV/Å. Atoms tagged 0 stayed where the potentials put them, and those tagged 2 moved as one body. The undoped stacks' and crystalline oxides' values were calculated beforehand in our DFT code, with the same PAW files. A threshold shift is the vacuum step of a blank, which is the same stack with a layer of HfO₂, less this stack's. The learned potential is poor for open 4f shells, so it melted Y in place of Tb, and only the DFT relaxation tells the two apart. There Tb is trivalent, with its 4f electrons held in the core, so their levels are left out of the gap.", "check_against_measurements": "This method missed its check: for six elements, differences between mean shifts were 0.32 V off, where 0.25 was allowed and predicting no change gives 0.44. That supports a large change's direction, and not its size. The other quantities are unchecked. Measured with Sc alone, in other stacks: −0.05 V for a whole film of its oxide, with fixed charge taken out (Adachi et al., ECS Transactions 11(4), 157, 2007). No measured shift was compared for Tb.", "limits": "There is no silicon channel, gate metal or fixed charge, and the layer was put at the interface by hand. The potentials have no explicit long-range electrostatics. PET-MAD's energies favour large dipoles more than r²SCAN's do, so it probably exaggerates differences between layers. The slab's free faces can set its gap. The melt's height is fixed by an assumed volume for each oxide, which the added thickness mostly repeats.", "note": "This is one small glass. Its step scatters from glass to glass by 0.6 to 1.2 V, depending on the layer, so only the mean of many is a prediction. A state's shares are as our DFT code divides it among the atoms, and another division would give other shares.", "caution": "Some of these results are doubtful; see the notes after them.", "zero_of_the_shifts": "The blank only adds HfO₂ to HfO₂, which should shift nothing, yet its vacuum step lies 0.26 ± 0.05 V from that of the stack with no layer, for an unknown cause. So the zero of these shifts is unsure by about that much, and those from the blank were mostly more negative than the measured ones. This layer's mean shift is negative from the blank and positive from the stack with no layer, so the calculation doesn't show which way it moves a threshold.", "threshold_shift_of_all_cells_V": {"mean": -0.254, "standard_error": 0.078, "cells": 127, "mean_from_the_stack_with_no_layer": 0.014}, "r2SCAN": {"vacuum_step_hafnia_less_silica_eV": -1.77, "slab_gap_eV": 3.952, "highest_filled_state_shares": {"O": 0.93, "Si": 0.07, "Hf": 0.0, "Tb": 0.0, "Sc": 0.0}, "lowest_empty_state_shares": {"O": 0.39, "Si": 0.0, "Hf": 0.61, "Tb": 0.0, "Sc": 0.0}, "threshold_shift_V": 0.246, "largest_force_left_eV_per_angstrom": 0.109, "dopants": {"Sc": {"effective_coordination_number": 4.04, "oxygen_bond_angstrom": 2.017, "share_of_its_oxygens_on_Si": 0.25, "share_of_its_oxygens_on_Hf": 0.38}, "Tb": {"effective_coordination_number": 4.78, "oxygen_bond_angstrom": 2.246, "share_of_its_oxygens_on_Si": 0.36, "share_of_its_oxygens_on_Hf": 0.55}}, "Si_O_Si_bridges": 42, "oxygens_on_one_Si": 11, "O_O_bonds": 0}, "structure_from_the_learned_potentials": {"cell_angstrom": [10.5, 10.5, 29.0], "elements": "O Si Si O O O Si O O O O Si O Si Si O Si Si O O O Si Si O O O O O O O O O Si O O O Si Si O O O Si O O O O Si O Si O Si O O O O Si O O Si Si O O Si Si O O Si O Si O O O Hf O O Hf O O Hf O O O Hf Hf Hf O O Hf O O Hf O O Hf O O O Hf O O O O O O Hf Hf O O O O O O O O O O O Hf Hf O O O O O O Hf Hf O O Hf O O Hf Hf Hf O O O O Hf O Hf Hf Hf Tb Tb Sc O O O O O Tb Tb O Tb O O Tb O O Sc O O", "tags": "11011110011110101111101110110111100101000000001100000110011111001001000012212211222112212211122211111112211121121222122111212212221122222111122111111111111111111111", "positions_angstrom": [[1.217, 2.471, 9.74], [2.049, 10.075, 8.324], [0.545, 3.571, 8.789], [1.841, 1.237, 11.871], [0.252, 4.712, 9.908], [1.798, 6.76, 18.107], [8.857, 1.911, 12.717], [4.433, 6.752, 5.202], [5.133, 9.379, 5.698], [10.399, 0.3, 10.349], [4.874, 5.564, 9.444], [0.667, 6.285, 9.82], [8.999, 0.24, 12.802], [8.955, 9.348, 6.839], [5.44, 9.103, 11.89], [5.259, 4.156, 5.258], [0.582, 7.847, 12.649], [8.508, 9.26, 12.247], [1.216, 9.288, 12.22], [5.516, 1.706, 10.16], [5.402, 6.268, 18.073], [8.358, 6.497, 8.092], [1.309, 10.427, 11.098], [5.211, 3.639, 11.908], [2.018, 3.841, 11.954], [4.256, 7.725, 7.64], [9.669, 6.808, 9.205], [1.339, 7.438, 14.031], [6.817, 6.023, 8.016], [7.504, 2.282, 11.916], [6.952, 9.052, 12.629], [8.652, 9.084, 10.629], [6.006, 0.345, 9.427], [9.848, 2.943, 7.815], [9.446, 10.3, 8.053], [4.601, 10.377, 12.382], [4.066, 5.213, 5.636], [1.148, 2.662, 11.39], [5.896, 3.523, 7.669], [5.955, 1.586, 5.743], [10.474, 4.151, 5.526], [6.244, 3.152, 6.123], [1.408, 8.662, 7.876], [2.59, 8.597, 5.635], [10.284, 9.016, 5.913], [8.441, 7.936, 7.413], [6.281, 2.896, 11.011], [2.383, 0.712, 7.384], [6.064, 0.06, 6.357], [7.864, 3.404, 5.936], [1.165, 8.214, 6.343], [2.559, 4.74, 5.189], [1.379, 4.453, 7.692], [7.628, 0.604, 9.49], [8.897, 2.309, 14.282], [1.242, 4.994, 6.14], [0.971, 6.608, 6.172], [2.297, 6.457, 9.202], [5.237, 3.81, 15.467], [9.031, 10.315, 9.619], [5.664, 9.46, 10.271], [6.922, 4.004, 9.941], [9.262, 3.897, 6.6], [3.867, 6.323, 8.429], [2.309, 9.96, 9.903], [5.434, 0.229, 7.856], [4.122, 8.143, 6.042], [0.766, 6.875, 11.352], [6.134, 4.733, 8.73], [9.126, 5.378, 7.242], [7.634, 10.082, 6.2], [3.843, 5.244, 7.235], [4.296, 2.48, 18.521], [5.515, 7.703, 21.995], [5.513, 10.426, 21.801], [0.258, 2.508, 18.408], [9.014, 7.702, 21.993], [7.266, 5.217, 23.756], [10.495, 7.859, 18.308], [5.966, 3.376, 19.125], [9.017, 10.426, 21.802], [0.264, 2.776, 23.806], [9.014, 3.924, 23.383], [9.121, 5.06, 19.596], [8.795, 3.552, 15.942], [3.763, 5.217, 23.756], [9.012, 2.452, 21.993], [3.723, 7.724, 18.328], [3.763, 8.025, 23.808], [7.264, 2.775, 23.811], [9.133, 10.414, 19.67], [0.325, 1.196, 20.143], [8.987, 3.643, 18.103], [9.016, 9.173, 23.385], [0.265, 8.025, 23.808], [0.265, 10.468, 23.758], [0.166, 8.734, 16.497], [1.872, 5.141, 19.496], [4.253, 3.501, 16.78], [2.247, 4.492, 14.717], [7.267, 6.073, 20.0], [7.607, 0.397, 15.955], [3.718, 9.118, 19.93], [0.263, 5.218, 23.756], [2.015, 3.923, 23.382], [7.19, 7.306, 17.978], [2.541, 9.381, 17.805], [1.456, 4.183, 17.673], [7.264, 10.466, 23.758], [3.873, 1.16, 20.16], [2.254, 0.698, 14.915], [9.016, 5.177, 21.798], [3.524, 3.974, 19.663], [2.015, 10.426, 21.801], [5.515, 5.177, 21.8], [5.515, 2.452, 21.996], [7.278, 0.656, 20.118], [5.515, 3.924, 23.383], [7.264, 6.588, 22.282], [5.249, 0.775, 17.957], [8.525, 8.718, 18.756], [0.141, 6.418, 20.069], [2.015, 2.451, 21.993], [9.057, 6.357, 17.985], [3.764, 2.776, 23.809], [3.764, 1.337, 22.284], [5.34, 5.103, 19.718], [7.265, 8.025, 23.81], [2.013, 5.177, 21.8], [2.014, 9.173, 23.384], [0.288, 3.884, 19.961], [3.649, 6.439, 20.044], [0.263, 6.587, 22.282], [5.515, 9.173, 23.385], [0.263, 1.337, 22.283], [2.014, 7.703, 21.992], [3.764, 10.467, 23.759], [0.042, 2.356, 16.281], [9.603, 0.787, 17.974], [2.142, 10.444, 19.532], [0.45, 9.222, 19.663], [7.263, 1.337, 22.284], [3.764, 6.588, 22.282], [5.429, 10.288, 19.728], [2.232, 2.726, 15.872], [3.681, 4.612, 12.925], [6.091, 9.994, 16.546], [6.783, 3.663, 15.859], [4.664, 9.763, 15.14], [9.482, 8.161, 12.956], [6.849, 7.977, 16.156], [3.604, 7.474, 16.217], [5.263, 7.453, 14.706], [2.284, 9.139, 15.644], [4.814, 7.732, 12.523], [9.613, 0.32, 15.783], [4.474, 2.714, 14.461], [9.7, 5.127, 15.447], [1.16, 5.896, 15.751], [5.036, 5.256, 14.721], [5.774, 8.776, 18.42], [4.04, 0.788, 13.936], [2.208, 1.626, 18.178], [10.108, 2.592, 11.942]]}, "structure_after_r2SCAN": {"cell_angstrom": [10.5, 10.5, 29.0], "elements": "O Si Si O O O Si O O O O Si O Si Si O Si Si O O O Si Si O O O O O O O O O Si O O O Si Si O O O Si O O O O Si O Si O Si O O O O Si O O Si Si O O Si Si O O Si O Si O O O Hf O O Hf O O Hf O O O Hf Hf Hf O O Hf O O Hf O O Hf O O O Hf O O O O O O Hf Hf O O O O O O O O O O O Hf Hf O O O O O O Hf Hf O O Hf O O Hf Hf Hf O O O O Hf O Hf Hf Hf Tb Tb Sc O O O O O Tb Tb O Tb O O Tb O O Sc O O", "tags": "11011110011110101111101110110111100101000000001100000110011111001001000012212211222112212211122211111112211121121222122111212212221122222111122111111111111111111111", "positions_angstrom": [[1.239, 2.47, 9.71], [2.047, 10.094, 8.265], [0.545, 3.571, 8.789], [1.842, 1.269, 11.826], [0.248, 4.71, 9.909], [1.658, 7.156, 17.817], [8.751, 1.973, 12.593], [4.433, 6.752, 5.202], [5.133, 9.379, 5.698], [10.362, 0.344, 10.32], [4.87, 5.57, 9.447], [0.652, 6.287, 9.8], [8.85, 0.299, 12.735], [8.955, 9.348, 6.839], [5.32, 9.148, 11.73], [5.259, 4.156, 5.258], [0.486, 7.932, 12.555], [8.369, 9.31, 12.182], [1.152, 9.354, 12.134], [5.442, 1.752, 10.112], [5.292, 6.673, 17.772], [8.358, 6.497, 8.092], [1.285, 10.48, 11.016], [5.053, 3.729, 11.804], [1.952, 3.86, 11.931], [4.256, 7.725, 7.64], [9.659, 6.806, 9.206], [1.251, 7.616, 13.935], [6.817, 6.023, 8.016], [7.365, 2.332, 11.874], [6.807, 9.065, 12.562], [8.546, 9.156, 10.568], [6.001, 0.414, 9.392], [9.848, 2.943, 7.815], [9.446, 10.3, 8.053], [4.457, 10.424, 12.143], [4.066, 5.213, 5.636], [1.106, 2.685, 11.35], [5.896, 3.523, 7.669], [5.955, 1.586, 5.743], [10.474, 4.151, 5.526], [6.244, 3.152, 6.123], [1.408, 8.662, 7.876], [2.59, 8.597, 5.635], [10.284, 9.016, 5.913], [8.441, 7.936, 7.413], [6.158, 2.96, 10.978], [2.379, 0.709, 7.303], [6.064, 0.06, 6.357], [7.864, 3.404, 5.936], [1.165, 8.214, 6.343], [2.559, 4.74, 5.189], [1.379, 4.453, 7.692], [7.619, 0.731, 9.451], [8.819, 2.464, 14.113], [1.242, 4.994, 6.14], [0.971, 6.608, 6.172], [2.299, 6.447, 9.214], [5.075, 4.031, 15.152], [8.988, 10.384, 9.591], [5.692, 9.49, 10.156], [6.907, 4.029, 9.95], [9.262, 3.897, 6.6], [3.867, 6.323, 8.429], [2.301, 10.019, 9.846], [5.434, 0.229, 7.856], [4.122, 8.143, 6.042], [0.758, 6.899, 11.324], [6.134, 4.733, 8.73], [9.126, 5.378, 7.242], [7.634, 10.082, 6.2], [3.843, 5.244, 7.235], [4.157, 2.898, 18.224], [5.367, 8.135, 21.675], [5.365, 10.858, 21.481], [0.126, 2.922, 18.123], [8.866, 8.134, 21.673], [7.118, 5.648, 23.436], [10.372, 8.279, 18.024], [5.832, 3.792, 18.81], [8.869, 10.858, 21.482], [0.116, 3.208, 23.486], [8.866, 4.355, 23.063], [8.982, 5.484, 19.284], [8.626, 3.825, 15.687], [3.615, 5.649, 23.436], [8.864, 2.884, 21.673], [3.601, 8.134, 18.048], [3.615, 8.457, 23.488], [7.116, 3.207, 23.491], [8.982, 10.834, 19.36], [0.177, 1.627, 19.837], [8.842, 4.054, 17.807], [8.868, 9.604, 23.065], [0.117, 8.456, 23.488], [0.117, 10.899, 23.438], [-0.001, 9.106, 16.209], [1.733, 5.558, 19.204], [4.098, 3.888, 16.488], [2.149, 4.858, 14.466], [7.134, 6.502, 19.694], [7.465, 0.67, 15.726], [3.582, 9.553, 19.624], [0.115, 5.649, 23.436], [1.867, 4.354, 23.062], [7.069, 7.732, 17.691], [2.362, 9.755, 17.509], [1.32, 4.58, 17.397], [7.116, 10.897, 23.438], [3.733, 1.589, 19.852], [2.009, 0.98, 14.604], [8.868, 5.608, 21.478], [3.39, 4.404, 19.353], [1.867, 10.857, 21.481], [5.367, 5.609, 21.48], [5.367, 2.884, 21.676], [7.128, 1.088, 19.807], [5.367, 4.355, 23.063], [7.116, 7.02, 21.962], [5.072, 1.182, 17.636], [8.396, 9.132, 18.472], [-0.006, 6.848, 19.769], [1.867, 2.883, 21.673], [8.947, 6.77, 17.667], [3.616, 3.208, 23.489], [3.616, 1.768, 21.964], [5.207, 5.515, 19.404], [7.117, 8.456, 23.49], [1.865, 5.608, 21.48], [1.866, 9.604, 23.064], [0.143, 4.317, 19.668], [3.519, 6.863, 19.745], [0.115, 7.019, 21.962], [5.367, 9.605, 23.065], [0.115, 1.768, 21.963], [1.866, 8.135, 21.672], [3.616, 10.898, 23.439], [-0.068, 2.745, 16.022], [9.431, 1.226, 17.687], [2.001, 10.856, 19.211], [0.303, 9.661, 19.366], [7.115, 1.769, 21.964], [3.616, 7.02, 21.962], [5.293, 10.719, 19.401], [2.124, 3.01, 15.547], [3.552, 5.039, 12.601], [5.864, 10.372, 16.205], [6.619, 3.851, 15.527], [4.415, 10.096, 14.816], [9.39, 8.222, 12.835], [6.719, 8.348, 15.871], [3.551, 7.832, 15.998], [5.148, 7.681, 14.496], [2.138, 9.419, 15.335], [4.642, 7.764, 12.271], [9.503, 0.647, 15.526], [4.275, 2.875, 14.262], [9.452, 5.404, 15.126], [0.932, 6.112, 15.598], [4.913, 5.47, 14.389], [5.64, 9.188, 18.122], [3.736, 1.054, 13.506], [2.066, 2.026, 17.874], [10.039, 2.575, 11.809]]}, "notes_on_the_results": {"known_limit": "Where our DFT code holds a lanthanide's 4f shell in the core, it uses pslibrary's PAW files with an added f projector. That projector was set by agreement with VASP, so a repeat in VASP isn't wholly independent. "}, "run_times": ["melt and quench of 2 cells with the learned potential PET-MAD, 64 runs (164 atoms): 1,965 to 4,419 s each on 4 vCPUs (AMD EPYC, Intel Xeon).", "r²SCAN relaxation in our DFT code, 128 runs (164 atoms): 109 to 863 s each on 16 vCPUs (AMD EPYC, Intel Xeon).", "HSE06 single point in our DFT code, 4 runs (164 atoms): 542 to 845 s each on 16 vCPUs (AMD EPYC, Intel Xeon)."]}